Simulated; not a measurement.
{"formula": "Sr3PdGa3Ge2", "space_group": "P-62m", "property": "optical response and colour of a metal", "method": {"name": "r²SCAN", "program": "dft", "known_error": "In our tests on 21 metals, its reflectance near 633 nm missed the measured one by 4 percentage points in the median, but by 19 to 28 in copper, TiN and AuAl₂, and in an earlier test by 38 in VN."}, "notes": ["The spectrum is that of independent particles, without local fields or spin–orbit coupling. The free electrons' damping isn't calculated, but taken as 0.1 eV. The transitions between bands are smeared by 0.1 eV, and their lifetimes, which would smooth peaks and dips, are left out.", "A reflectance is a flat surface's at normal incidence, and the colour is that of its mirror reflection in daylight. They and ε are means over polarisations. The film is free-standing and has that mean ε, and the sunlight is AM1.5G. The sphere is far smaller than the wavelength, and a value for a range is a mean over photon energy. The dip is the lowest clear local minimum from 390 to 750 nm, and its place is only rough.", "The lowest plasmon is taken as the first energy at which ε₁ rises through zero with an ε₂ under 2, or under 5 if that zero is sharp. The strongest peak of energy loss can lie far higher. Over 8 eV ε₁ often grazes zero, so the plasmon can be many eV wide, and another zero could have counted. Its energy hasn't been tested against measurement."], "values": {"unscreened_plasma_energy_of_free_electrons_eV": 3.4, "least_unscreened_plasma_energy_over_polarisations_eV": 3.06, "polarisation_of_plasmon_and_onset": "across c", "lowest_plasmon_eV": 12.78, "interband_onset_eV": null, "reflectance_percent": {"450 nm": 48, "550 nm": 58, "633 nm": 57, "650 nm": 56}, "permittivity_at_633_nm": {"ε1": -1.3, "ε2": 25}, "dip_in_reflectance": {"wavelength_nm": 700, "reflectance_percent": 54}, "interband_ε2": {"0.5 eV": 19, "0.75 eV": 14, "1 eV": 23, "1.25 eV": 34, "1.5 eV": 32, "2 eV": 24, "3 eV": 12, "5 eV": 5.8}, "plasmonic_quality_−ε1/ε2_at_633_nm": 0.05, "colour_CIELAB": {"L*": 80, "a*": -2, "b*": 8, "C*": 8}, "sunlight_absorbed_by_an_opaque_piece_percent": 45, "daylight_through_a_10_nm_film_percent": 22, "width_of_hyperbolic_range_eV": 0.0, "absorption_of_a_small_sphere_in_water_um2_per_um3": {"400 to 700 nm": 17, "700 to 1350 nm": 4.7}, "mean_interband_ε2_from_800_to_2500_nm": 24}, "structure": {"cell": {"a": 7.229, "c": 4.582}, "sites": [["Sr", "3f", 0.4194, 0, 0], ["Pd", "1a", 0, 0, 0], ["Ga", "3g", 0.7742, 0, 0.5], ["Ge", "2d", "1/3", "2/3", 0.5]], "relaxed_in": "r²SCAN", "starting_structure": "a calculated one from the Alexandria database"}, "ground_state": {"method": "r²SCAN", "program": "dft", "energy_above_hull_meV_per_atom": 129, "magnetic_order": "none"}, "notes_on_the_results": {"notes": ["The free electrons' plasma energy is 3.40 eV (3.6 across c and 3.1 along c). The plasmon is given for light polarised across c, where the crystal conducts best. That polarisation's ε₁ first rises through zero at 0.62 eV, but with an ε₂ of 21 that is too damped to count as a plasmon. The lowest zero that is sharp, or has little loss, is the plasmon at 12.78 eV.", "Up to 8 eV, the mean ε₂ of the transitions between bands has a local peak of 35 at 1.4 eV. For light polarised across c, the ε₂ of the transitions between bands is already over 1 at 0.3 eV, the lowest energy that is looked at, so no onset is given. A clear window, in which it stays under 1 just above the plasmon, is looked for only where the plasmon lies under 5 eV.", "At 633 nm, by axis, ε is −3.8 + 29i across c and 3.7 + 17i along c. Depending on the polarisation, it reflects 62% across c and 48% along c, a contrast of 14 points.", "The absorption of a small sphere of it in water has no strong, clear peak between 0.5 and 5 eV, but rises to 96 μm² per μm³ by 5 eV. The sphere's plasmon needs ε₁ near −3.5 and a small ε₂.", "From 2.49 eV to 4.77 eV, ε₁ is negative for one polarisation and positive for another, and that is the widest of several such stretches. But to count as hyperbolic it has to be larger in size than ε₂ in both, and no such range is 0.05 eV wide. Within that stretch it comes nearest at 3.92 eV, where ε is −5.4 + 7.6i across c and 5.2 + 7.5i along c."]}, "run_times": {"this_property": ["r²SCAN single point with independent-particle optics (9 atoms, 360 k-points, 138 bands, k·p interpolation between the k-points): 61 s on 4 vCPUs (AMD EPYC)."]}}